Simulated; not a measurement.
{"formula": "MnFeO4", "space_group": "P2/c", "property": "band gap", "method": {"name": "HSE06, without phonons or spin–orbit coupling", "program": "dft", "known_error": "In our tests HSE06 and r²SCAN disagreed on which magnets are half-metals, as on Co₂MnSi and Co₂FeSi, and we have no test of one spin's gap against measurement."}, "notes": ["HSE06 exaggerates a metal's splitting of the spins, and can make a half-metal of one that really has no such gap, or no moments.", "The calculation keeps the crystal's symmetry, so it could miss a gap that needs orbitals or charges to order, or atoms to pair.", "The remaining notes are on the crystal's structure and ground state.", "r²SCAN+U can choose the wrong magnetic order, or give one to a crystal that really has none."], "caution": "The crystal's structure or ground state is in some doubt; see the notes after the results.", "structure": {"cell": {"a": 4.4, "b": 5.386, "c": 4.824, "beta": 91.2}, "sites": [["Mn", "2e", 0, 0.1471, 0.25], ["Fe", "2f", 0.5, 0.6581, 0.25], ["O", "4g", 0.2288, 0.1101, 0.9255], ["O", "4g", 0.2664, 0.382, 0.4199]], "relaxed_in": "r²SCAN+U (U = 1.7 eV on Mn and 2.5 eV on Fe)", "starting_structure": "a calculated one from the Alexandria database"}, "values": {"band_gap_eV": 0.0, "gap_of_one_spin_eV": 2.56, "sizes_of_the_largest_moments_within_atomic_spheres_μB": {"Fe": 3.56, "Mn": 2.7}}, "ground_state": {"method": "r²SCAN+U", "program": "dft", "energy_above_hull_meV_per_atom": 125, "band_gap_eV": 0.0, "magnetic_order": "ferromagnetic"}, "notes_on_the_results": {"notes": ["The valence and conduction bands overlap, by at least 0.53 eV.", "It is a half-metal in HSE06: the minority spin has a gap of 2.56 eV, with the Fermi level about 0.5 eV above the gap's lower edge.", "In r²SCAN+U it is a half-metal too.", "The remaining notes are on the crystal's structure and ground state.", "The crystal comes out as a metal with its U, which suits insulators: a U favours moments, and an order of charges or orbitals that would open a gap can be missed."]}, "run_times": {"this_property": ["HSE06 single point with band energies, 2 runs (12 atoms, 144 k-points, bands at 13 k-points, spin-polarised): 60 to 71 s each on 16 vCPUs (AMD EPYC).", "PBEsol+U single point, 6 runs (12 atoms, 24 k-points, spin-polarised): 5 to 8 s each on 4 vCPUs (AMD EPYC), summing to 38 s.", "PBEsol+U search for the lowest filling of the orbitals (12 atoms, 24 k-points, spin-polarised, light settings): 7 s on 4 vCPUs (AMD EPYC).", "Together these used 38 vCPU-minutes."]}}